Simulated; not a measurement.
{"defect": "a vacancy of Si", "place": "4.9 Å into the Si₀.₅Ge₀.₅ from interface 1, strained Si₀.₅Ge₀.₅(001) under SiO₂", "stack": "SiO₂ on strained Si₀.₅Ge₀.₅(001)", "series": ["the Si vacancy in a stack of SiO₂ on strained Si₀.₅Ge₀.₅(001), by its depth at interface 1, strained Si₀.₅Ge₀.₅(001) under SiO₂"], "model": "The clean cell has 208 atoms and is 10.9 × 10.9 Å in the plane. It repeats 18 Å of Si₀.₅Ge₀.₅ and 12 Å of amorphous SiO₂, with no vacuum. In the plane the Si₀.₅Ge₀.₅ has r²SCAN's lattice constant of Si (a = 5.444 Å). The alloy is ordered, but its atoms that bond to the film's anions are all Si, and so are those that bear H. Its band edges are those of a 16-atom cell, which in r²SCAN lay within 0.06 eV (about 10% of the gap) of the mean of six random 64-atom ones. The film is one small, fully bonded network of about 2.2 g/cm³, which stands in for the glass. The channel's atoms with one, two and three bonds to O number 2, 5 and 2 at interface 1, and 2, 5 and 0 at interface 2. The cell has the bonds of a model of SiO₂ on Si(001). That is one of 48 networks that were annealed by switching bonds under a model of springs, with six H atoms on chosen sorts of site. The learned potential PET-MAD relaxed the lowest, and r²SCAN chose among eight for a low energy, a clean gap, a small field in the channel and a usual density. The cell was aged until 47 anneals and pushes with PET-MAD proposed nothing that r²SCAN put 0.01 eV lower. r²SCAN then relaxed its atoms and its period. A real interface has many local structures, and this is only one. The disorder of so small a cell leaves a built-in field of about 0.5 V/nm in the film, in HSE06, which shifts its levels with depth.", "method": "Plane-wave PAW DFT in our DFT code, with waves that fade out about a cutoff of 510 eV and end at 561, the one k-point (¼, ¼, ¼) and 0.01 eV of Gaussian smearing. The meta-GGA r²SCAN and the screened hybrid HSE06 each relaxed all the atoms, at a fixed lattice. The learned potential PET-MAD, which knows no charge, relaxed 70 starts near this site and proposed 27 forms. Rough neutral single points, and then the relaxed states' orbitals, suggested which charges could be stable with the Fermi level between about -0.2 and 1.1 eV on HSE06's scale below. No charge past ±4 was tried, nor past ±2 in a cell that differs from the clean one only by an O atom or an added H. r²SCAN relaxed the likeliest forms, and some that were built by rule, with the charge +2, +1, 0, −1, −2, −3 or −4. In each charge that it held, it also relaxed any new form among the lowest two that another learned potential found from those forms and 32 or more distortions. That search had two rounds, whose starts and forms are counted together, repeats included. The second had more and other distortions, and handed up to twice as many forms to r²SCAN. In the end each charge's Gaussian was moved across the layers from the defect's centre, by its fitted dipole over that charge and by 4 Å at most. The dipole was fitted again there, and that correction is the one used unless it gave a lower energy. The forms were then ranked again. HSE06 relaxed the lowest of them and further starts, with the charge +2, +1, 0, −1, −2, −3 or −4. Each charge's lowest state was then solved again, in every functional, with a free spin and a search for lower electronic states. A charge counts only if it stays at the defect. Its periodic images are removed by this study's own solution of Komsa and Pasquarello's model, with a Gaussian charge and a fitted dipole between layers of calculated permittivity, lined up at the far atoms. As a check, HSE06 relaxed each state again in a cell of twice the area, without that search. A layer's band edges are calculated apart, in the same functional on a k-mesh, and lined up by the potential at its inner atoms. They are the bulk material's, and lack a thin layer's confinement, though a monolayer's are those of the lone sheet. A crystal's have r²SCAN's shift from spin–orbit coupling, which nothing else has, and a glass's lie in the tails of its bands. No energy has vibrations or temperature.", "known_errors": "Against 10 measured levels of dangling bonds at Si and SiC under SiO₂, HSE06 was 0.58 eV off on average (28% of the gap). That failed our check, as it did no better between like cases than predicting no change. On Si its +1/0 levels were on average 0.31 eV too low (28%), and its 0/−1 levels 0.13 eV too high (12%). On SiC those of a C adatom over a second-layer C, which may not be the measured centre, were 2.01 eV too high (62%). Against 46 measured levels of main-group defects in bulk crystals, placed in the middle of such stacks' channels, HSE06 gave a value for 43, and was 0.13 eV off on average (7% of the gap). That missed our marks, but beat predicting no change between like cases. Against 24 measured levels of transition metals placed likewise, HSE06 was 0.18 eV off on average (13% of the gap). That passed our check. Against 9 measured levels in insulators, which are less surely assigned, HSE06 gave a value for 7, and was 0.54 eV off on average (8% of the insulator's calculated gap), mostly too low. That missed our marks, but beat predicting no change between like cases. Against 36 measured valence offsets at insulators, HSE06 was 0.73 eV off on average (36% of their size), mostly too low. That missed our marks, but beat predicting no change between like cases. HSE06's isotropic hyperfine couplings were a median of 22% from 9 measured ones. That missed our marks, but beat predicting no change between like cases. This stack's HSE06 barrier for electrons from Si₀.₅Ge₀.₅ into amorphous SiO₂, as a mean over its interfaces, is 0.70 eV (23%) under one laboratory's measurement. A 4×4 k-mesh moved r²SCAN's formation energies of seven defects by up to 0.03 eV (about 1%) in a stack on Si that is 12 Å wide, and a Si vacancy's by 0.18 eV (about 5%) in one of 11 Å. The search for forms had one round unless the method says two, and it can miss a lower one, above all in a glass. After one round, a harder search put some charge over 0.1 eV lower in r²SCAN in 18 of 70 random defects, by 0.55 eV on average (19% of those formation energies) and up to 1.3. After two, a third round did so in 8 of 50 others, by 0.47 eV on average (23% of those formation energies) and up to 1.0. A state with fewer than two unpaired electrons had our DFT code's light search for lower electronic states, and its standard one lowered none of 180 such states. In 139 defects, VASP's r²SCAN levels on the same structures differed by 0.02 eV on average (0.8% of the first layer's HSE06 gap).", "notes": ["In HSE06's charge −3 every held start rebonded, so that the defect left the site at which it was made, or spread into the glass. A level to a charge that stayed includes that rearrangement, which needn't be undone when the carrier returns.", "In r²SCAN charge 0 lies 0.30 eV lower, by its relaxation alone, once the defect has moved to a site nearby, which isn't counted here.", "In r²SCAN charge −1 lies 0.23 eV lower, by its relaxation alone, once the defect has moved to a site nearby, which isn't counted here.", "In r²SCAN charge −2 lies 0.21 eV lower, by its relaxation alone, once the defect has moved to a site nearby, which isn't counted here.", "HSE06's charge 0 has opposed spins, and is a broken-symmetry state.", "At a level outside the gap of Si₀.₅Ge₀.₅, one of the two charges would in time give its carrier to those bands. It stays at the defect here, since this thin cell's gap is wider or its own atoms hold it."], "conventions": "Edges, levels and orbitals count from each functional's own valence edge of Si₀.₅Ge₀.₅, where that layer comes nearest to the defect. A formation energy has the Fermi level there, and exchanges atoms with Si. A solid element has its r²SCAN structure, a dense k-mesh, and no spin unless it's Cr, Mn, Fe, Co or Ni. Atoms keep their numbers in the clean stack. The near atoms' places count from the defect's centre, with z across the layers. Each is at its periodic image nearest that, so a bond may cross the cell's edge. An IAO charge is an atom's charge in our DFT code's intrinsic atomic orbitals. A distortion includes any shift of whole layers against each other, which so small a cell can exaggerate.", "the_site_in_the_clean_stack_in_HSE06": {"atoms": [{"atom": "Si74", "bonds_angstrom": ["Si 2.360", "Si 2.361", "Ge 2.386", "Ge 2.429"], "bond_angles_degrees": [103.6, 108.3, 110.2, 110.2, 110.3, 114.1], "iao_charge": 0.05}], "distances_between_its_neighbours_angstrom": [3.73, 3.83, 3.89, 3.93, 3.95, 4.02]}, "band_edges_eV": {"HSE06": {"Si₀.₅Ge₀.₅": {"valence": 0.0, "conduction": 0.74}, "amorphous SiO₂": {"valence": -3.98, "conduction": 3.49}}, "HISS": {"Si₀.₅Ge₀.₅": {"valence": 0.0, "conduction": 0.98}, "amorphous SiO₂": {"valence": -4.52, "conduction": 4.03}}, "TASK": {"Si₀.₅Ge₀.₅": {"valence": 0.0, "conduction": 0.72}, "amorphous SiO₂": {"valence": -3.79, "conduction": 4.71}}, "r²SCAN": {"Si₀.₅Ge₀.₅": {"valence": 0.0, "conduction": 0.42}, "amorphous SiO₂": {"valence": -3.36, "conduction": 3.0}}, "G₀W₀ from HSE06, in the bulk crystal, on HSE06's scale, with no like correction to the defect's levels": {"known_error": "G₀W₀'s edges aren't shown to be better than the hybrids'. It has no vertex terms or vibrations, its gap of Si is 1.41 eV, or 26% over the 1.12 measured at room temperature, and a start from r²SCAN made seven crystals' gaps 6 to 15% narrower.", "Si₀.₅Ge₀.₅": {"valence": -0.55, "conduction": 0.43}}}, "lowest held charges as the Fermi level rises through the gap of Si₀.₅Ge₀.₅": {"HSE06": ["0", "−1", "−2"], "HISS": ["0", "−1", "−2"], "TASK": ["0", "−1", "−2"], "r²SCAN": ["−1", "−2"]}, "charge_transition_levels": [{"charges": "+1/0", "eV": {"HSE06": -0.36, "HISS": -0.27, "TASK": -0.54, "r²SCAN": -0.48}, "against Si₀.₅Ge₀.₅": {"under the valence edge": ["HSE06", "HISS", "TASK", "r²SCAN"]}, "in_HSE06": {"both_charges_can_be_the_lowest": true, "from the edges of Si₀.₅Ge₀.₅, eV": {"over_valence": -0.36, "under_conduction": 1.1}, "from the edges of amorphous SiO₂, eV": {"over_valence": 3.62, "under_conduction": 3.85}, "at the fixed atoms of charge +1": {"vertical_level_eV": -0.1, "relaxation_energy_eV": 0.26}, "eV in a cell of twice the area": -0.44}}, {"charges": "0/−1", "eV": {"HSE06": 0.08, "HISS": 0.42, "TASK": 0.04, "r²SCAN": -0.07}, "against Si₀.₅Ge₀.₅": {"in the gap": ["HSE06", "HISS", "TASK"], "under the valence edge": ["r²SCAN"]}, "in_HSE06": {"both_charges_can_be_the_lowest": true, "from the edges of Si₀.₅Ge₀.₅, eV": {"over_valence": 0.08, "under_conduction": 0.65}, "from the edges of amorphous SiO₂, eV": {"over_valence": 4.06, "under_conduction": 3.41}, "at the fixed atoms of charge 0": {"vertical_level_eV": 0.42, "relaxation_energy_eV": 0.34}, "at the fixed atoms of charge −1": {"vertical_level_eV": -0.11, "relaxation_energy_eV": 0.19}, "eV in a cell of twice the area": 0.2}}, {"charges": "−1/−2", "eV": {"HSE06": 0.46, "HISS": 0.8, "TASK": 0.27, "r²SCAN": 0.27}, "against Si₀.₅Ge₀.₅": {"in the gap": ["HSE06", "HISS", "TASK", "r²SCAN"]}, "in_HSE06": {"both_charges_can_be_the_lowest": true, "mass_weighted_distortion_angstrom_root_u": 6.1, "note": "The two charges differ in their bonds, so the distortion and any relaxation energy include that rebonding, which may have a barrier.", "from the edges of Si₀.₅Ge₀.₅, eV": {"over_valence": 0.46, "under_conduction": 0.28}, "from the edges of amorphous SiO₂, eV": {"over_valence": 4.44, "under_conduction": 3.04}, "at the fixed atoms of charge −1": {"vertical_level_eV": 0.69, "relaxation_energy_eV": 0.23}, "at the fixed atoms of charge −2": {"vertical_level_eV": 0.2, "relaxation_energy_eV": 0.26}, "eV in a cell of twice the area": 0.54}}, {"charges": "−2/−3", "eV": {"HSE06": 0.98, "HISS": 1.26, "TASK": 1.06, "r²SCAN": 0.73}, "against Si₀.₅Ge₀.₅": {"over the conduction edge": ["HSE06", "HISS", "TASK", "r²SCAN"]}, "in_HSE06": {"both_charges_can_be_the_lowest": true, "mass_weighted_distortion_angstrom_root_u": 17.5, "note": "The two charges differ in their bonds, so the distortion and any relaxation energy include that rebonding, which may have a barrier.", "from the edges of Si₀.₅Ge₀.₅, eV": {"over_valence": 0.98, "under_conduction": -0.24}, "from the edges of amorphous SiO₂, eV": {"over_valence": 4.96, "under_conduction": 2.51}, "at the fixed atoms of charge −3": {"vertical_level_eV": 1.06}, "eV in a cell of twice the area": 0.89}}], "U = E(q+1) + E(q−1) − 2E(q), in eV, by q": {"0": {"HSE06": 0.44, "HISS": 0.69, "TASK": 0.58, "r²SCAN": 0.41}, "−1": {"HSE06": 0.38, "HISS": 0.38, "TASK": 0.23, "r²SCAN": 0.33}}, "charge_states": [{"charge": "+1", "formation_energy_eV": {"HSE06": 3.73, "HISS": 4.05, "r²SCAN": 3.67}, "in_HSE06": {"net_spin_moment_mu_B": 1, "atoms": [{"atom": "Si68", "bonds_angstrom": {"Si60": 2.357, "Ge61": 2.377, "Ge79": 2.46}, "bond_angles_degrees": [99.8, 102.5, 106.1], "iao_charge": 0.04, "iao_charge_in_the_clean_stack": 0.05}, {"atom": "Si83", "bonds_angstrom": {"Si89": 2.292, "Si92": 2.31, "Ge75": 2.334}, "bond_angles_degrees": [107.9, 108.1, 113.3], "iao_charge": -0.05, "iao_charge_in_the_clean_stack": 0.0}, {"atom": "Ge65", "bonds_angstrom": {"Si58": 2.411, "Ge57": 2.462, "Ge73": 2.542}, "bond_angles_degrees": [98.7, 99.4, 104.7], "iao_charge": -0.06, "iao_charge_in_the_clean_stack": -0.04}, {"atom": "Ge82", "bonds_angstrom": {"Si90": 2.359, "Ge93": 2.393, "Ge77": 2.415}, "bond_angles_degrees": [112.7, 116.3, 118.5], "iao_charge": 0.13, "iao_charge_in_the_clean_stack": -0.06}], "distances_across_the_defect_angstrom": {"Si68–Ge65": 2.91, "Si83–Ge65": 3.69, "Si68–Si83": 3.75, "Ge65–Ge82": 4.07, "Si68–Ge82": 4.25, "Si83–Ge82": 4.34}, "largest_move_of_a_host_atom_angstrom": {"within 5 Å": 0.47, "beyond": 0.11}, "hirshfeld_spins": {"Si83": 0.47}, "hyperfine_couplings_MHz": [{"atom": "Si83", "isotope": "Si-29", "isotropic": -323.9, "principal_values": [-441.1, -266.2, -264.4]}, {"atom": "Si99", "isotope": "Si-29", "isotropic": -66.1, "principal_values": [-75.4, -61.5, -61.4]}, {"atom": "Ge88", "isotope": "Ge-73", "isotropic": -32.6, "principal_values": [-36.9, -30.8, -30.1]}, {"atom": "Si68", "isotope": "Si-29", "isotropic": -19.6, "principal_values": [-23.0, -18.6, -17.3]}], "localised_orbitals": [{"eV": -0.83, "spin": "up", "filling": 1.0, "share_on_the_near_atoms": 0.49, "largest_shares": {"Si83": 0.19, "Ge82": 0.04, "Ge65": 0.04, "Ge88": 0.04}}, {"eV": -0.07, "spin": "up", "filling": 0.0, "share_on_the_near_atoms": 0.63, "largest_shares": {"Ge82": 0.41}}, {"eV": -0.03, "spin": "down", "filling": 0.0, "share_on_the_near_atoms": 0.64, "largest_shares": {"Ge82": 0.41}}, {"eV": 0.27, "spin": "down", "filling": 0.0, "share_on_the_near_atoms": 0.67, "largest_shares": {"Si83": 0.37}}], "included_correction_for_periodic_images_eV": 0.02, "near_atoms_angstrom": {"Ge65": [-0.97, 1.02, -1.44], "Si68": [1.05, -1.07, -1.52], "Si83": [-1.45, -1.47, 1.25], "Ge82": [1.54, 1.65, 1.71], "Ge79": [2.54, -2.48, -0.16], "Ge73": [-2.5, 2.53, -0.08], "Si92": [-0.08, -2.71, 2.64], "Si89": [-2.81, -0.17, 2.56], "O107": [-1.79, 0.89, 3.28], "Ge57": [-2.67, -0.08, -2.84], "Ge77": [2.73, 2.81, -0.04], "Si60": [-0.04, -2.66, -2.89], "Si58": [0.04, 2.67, -2.88], "Ge61": [2.66, 0.0, -2.91], "Ge75": [-2.81, -2.78, -0.12], "Ge93": [2.76, -0.04, 2.88], "Si90": [0.12, 3.07, 2.95]}}, "change of HSE06's formation energy in a cell of twice the area, eV": 0.02}, {"charge": "0", "formation_energy_eV": {"HSE06": 3.37, "HISS": 3.79, "r²SCAN": 3.19}, "in_HSE06": {"net_spin_moment_mu_B": 0, "atoms": [{"atom": "Si68", "bonds_angstrom": {"Si60": 2.355, "Ge61": 2.383, "Ge79": 2.473}, "bond_angles_degrees": [98.7, 102.4, 106.3], "iao_charge": 0.05, "iao_charge_in_the_clean_stack": 0.05}, {"atom": "Si83", "bonds_angstrom": {"Si89": 2.293, "Si92": 2.313, "Ge75": 2.348}, "bond_angles_degrees": [106.0, 108.3, 112.1], "iao_charge": -0.04, "iao_charge_in_the_clean_stack": 0.0}, {"atom": "Ge65", "bonds_angstrom": {"Si58": 2.416, "Ge57": 2.458, "Ge73": 2.555}, "bond_angles_degrees": [98.8, 98.8, 104.9], "iao_charge": -0.04, "iao_charge_in_the_clean_stack": -0.04}, {"atom": "Ge82", "bonds_angstrom": {"Si90": 2.389, "Ge93": 2.417, "Ge77": 2.465}, "bond_angles_degrees": [104.3, 107.7, 112.0], "iao_charge": -0.08, "iao_charge_in_the_clean_stack": -0.06}], "distances_across_the_defect_angstrom": {"Si68–Ge65": 2.87, "Si83–Ge65": 3.65, "Si68–Si83": 3.7, "Ge65–Ge82": 3.78, "Si83–Ge82": 3.91, "Si68–Ge82": 3.98}, "largest_move_of_a_host_atom_angstrom": {"within 5 Å": 0.48, "beyond": 0.12}, "hirshfeld_spins": {"Ge82": -0.45, "Si83": 0.43}, "localised_orbitals": [{"eV": -0.56, "spin": "up", "filling": 1.0, "share_on_the_near_atoms": 0.48, "largest_shares": {"Si83": 0.19, "Ge65": 0.04, "Si89": 0.04, "Ge88": 0.04}}, {"eV": -0.54, "spin": "down", "filling": 1.0, "share_on_the_near_atoms": 0.47, "largest_shares": {"Ge82": 0.21, "Si98": 0.05, "Si90": 0.05, "Ge93": 0.04}}, {"eV": 0.49, "spin": "down", "filling": 0.0, "share_on_the_near_atoms": 0.67, "largest_shares": {"Si83": 0.37}}, {"eV": 0.52, "spin": "up", "filling": 0.0, "share_on_the_near_atoms": 0.67, "largest_shares": {"Ge82": 0.38, "Si90": 0.06}}, {"eV": 0.82, "spin": "up", "filling": 0.0, "share_on_the_near_atoms": 0.61, "largest_shares": {"Si68": 0.17, "Ge65": 0.15, "Ge73": 0.08, "Ge79": 0.05}}], "included_correction_for_periodic_images_eV": 0.0, "near_atoms_angstrom": {"Ge65": [-0.97, 1.0, -1.45], "Si68": [1.02, -1.06, -1.53], "Si83": [-1.4, -1.43, 1.24], "Ge82": [1.27, 1.42, 1.58], "Ge79": [2.53, -2.46, -0.16], "Ge73": [-2.49, 2.53, -0.08], "Si92": [-0.06, -2.71, 2.63], "Si89": [-2.81, -0.17, 2.55], "Ge77": [2.65, 2.76, 0.05], "O107": [-1.81, 0.89, 3.3], "Ge57": [-2.68, -0.07, -2.85], "Ge75": [-2.78, -2.75, -0.12], "Si58": [0.04, 2.67, -2.88], "Ge61": [2.66, 0.0, -2.9], "Si60": [-0.04, -2.66, -2.9], "Ge93": [2.75, 0.0, 2.86], "Si90": [0.15, 3.03, 2.95]}}, "change of HSE06's formation energy in a cell of twice the area, eV": -0.05, "higher_forms_without_the_electronic_search": {"HSE06": [{"eV_higher": 0.01, "net_spin_moment_mu_B": 2}], "r²SCAN": [{"eV_higher": 0.01, "net_spin_moment_mu_B": 2}, {"eV_higher": 0.1, "net_spin_moment_mu_B": 0}, {"eV_higher": 1.17, "net_spin_moment_mu_B": 0, "new_bonds_angstrom": {"Si83–Si104": 2.61}, "broken_bonds_angstrom": {"Si89–Si104": 3.58}}]}}, {"charge": "−1", "formation_energy_eV": {"HSE06": 3.45, "HISS": 4.21, "r²SCAN": 3.12}, "in_HSE06": {"net_spin_moment_mu_B": 1, "atoms": [{"atom": "Si68", "bonds_angstrom": {"Si60": 2.356, "Ge61": 2.387, "Ge79": 2.491}, "bond_angles_degrees": [97.7, 101.8, 106.3], "iao_charge": 0.06, "iao_charge_in_the_clean_stack": 0.05}, {"atom": "Si83", "bonds_angstrom": {"Si89": 2.306, "Si92": 2.33, "Ge75": 2.4}, "bond_angles_degrees": [99.0, 105.3, 105.8], "iao_charge": -0.08, "iao_charge_in_the_clean_stack": 0.0}, {"atom": "Ge65", "bonds_angstrom": {"Si58": 2.414, "Ge57": 2.455, "Ge73": 2.565}, "bond_angles_degrees": [98.3, 98.6, 105.5], "iao_charge": -0.02, "iao_charge_in_the_clean_stack": -0.04}, {"atom": "Ge82", "bonds_angstrom": {"Si90": 2.437, "Ge93": 2.461, "Ge77": 2.558}, "bond_angles_degrees": [94.6, 97.7, 103.6], "iao_charge": -0.18, "iao_charge_in_the_clean_stack": -0.06}], "distances_across_the_defect_angstrom": {"Si68–Ge65": 2.83, "Si83–Ge82": 3.29, "Si83–Ge65": 3.51, "Si68–Si83": 3.53, "Ge65–Ge82": 3.54, "Si68–Ge82": 3.74}, "largest_move_of_a_host_atom_angstrom": {"within 5 Å": 0.49, "beyond": 0.13}, "hirshfeld_spins": {"Si83": 0.3, "Ge82": 0.13, "Ge77": 0.05, "Ge75": 0.05}, "hyperfine_couplings_MHz": [{"atom": "Si83", "isotope": "Si-29", "isotropic": -465.2, "principal_values": [-533.3, -432.3, -429.9]}, {"atom": "Ge82", "isotope": "Ge-73", "isotropic": -163.8, "principal_values": [-174.0, -159.6, -157.7]}, {"atom": "Si85", "isotope": "Si-29", "isotropic": -73.0, "principal_values": [-78.2, -71.3, -69.6]}, {"atom": "Ge77", "isotope": "Ge-73", "isotropic": -42.3, "principal_values": [-46.1, -41.0, -39.8]}], "localised_orbitals": [{"eV": -0.32, "spin": "up", "filling": 1.0, "share_on_the_near_atoms": 0.47, "largest_shares": {"Si83": 0.09, "Ge82": 0.07, "Ge65": 0.04, "Si90": 0.03}}, {"eV": -0.15, "spin": "down", "filling": 1.0, "share_on_the_near_atoms": 0.51, "largest_shares": {"Ge82": 0.14, "Si83": 0.06, "Si90": 0.05, "Si98": 0.04}}, {"eV": -0.08, "spin": "up", "filling": 1.0, "share_on_the_near_atoms": 0.6, "largest_shares": {"Ge82": 0.17, "Si83": 0.14, "Ge77": 0.04, "Si90": 0.04}}, {"eV": 0.66, "spin": "down", "filling": 0.0, "share_on_the_near_atoms": 0.66, "largest_shares": {"Si83": 0.25, "Ge82": 0.12, "Ge77": 0.05, "Ge75": 0.05}}, {"eV": 1.08, "spin": "up", "filling": 0.0, "share_on_the_near_atoms": 0.54, "largest_shares": {"Si68": 0.15, "Ge65": 0.13, "Ge73": 0.07, "Ge79": 0.05}}, {"eV": 1.09, "spin": "down", "filling": 0.0, "share_on_the_near_atoms": 0.52, "largest_shares": {"Si68": 0.14, "Ge65": 0.12, "Ge73": 0.07, "Ge79": 0.05}}], "included_correction_for_periodic_images_eV": 0.03, "near_atoms_angstrom": {"Ge65": [-0.96, 1.0, -1.48], "Si68": [0.99, -1.04, -1.54], "Si83": [-1.22, -1.26, 1.2], "Ge82": [0.99, 1.16, 1.48], "Ge79": [2.52, -2.44, -0.16], "Ge73": [-2.47, 2.53, -0.08], "Ge77": [2.55, 2.68, 0.13], "Si89": [-2.77, -0.19, 2.53], "Si92": [-0.06, -2.68, 2.63], "Ge75": [-2.71, -2.66, -0.06], "O107": [-1.84, 0.89, 3.33], "Ge57": [-2.69, -0.06, -2.86], "Ge61": [2.66, 0.01, -2.89], "Ge93": [2.72, 0.05, 2.84], "Si60": [-0.04, -2.66, -2.9], "Si58": [0.04, 2.69, -2.88], "Si90": [0.18, 2.95, 2.93]}}, "change of HSE06's formation energy in a cell of twice the area, eV": 0.07, "higher_forms_without_the_electronic_search": {"r²SCAN": [{"eV_higher": 1.48, "net_spin_moment_mu_B": 1, "new_bonds_angstrom": {"Ge82–Si89": 2.72, "Si83–Si104": 2.6}, "broken_bonds_angstrom": {"Si89–Si104": 3.7}}]}}, {"charge": "−2", "formation_energy_eV": {"HSE06": 3.91, "HISS": 5.01, "r²SCAN": 3.39}, "in_HSE06": {"net_spin_moment_mu_B": 0, "atoms": [{"atom": "Si68", "bonds_angstrom": {"Si60": 2.411, "Ge79": 2.537, "Ge61": 2.556, "Ge65": 2.691}, "bond_angles_degrees": [87.0, 92.0, 93.9, 97.2, 102.9, 159.8], "iao_charge": 0.13, "iao_charge_in_the_clean_stack": 0.05}, {"atom": "Si83", "bonds_angstrom": {"Si92": 2.354, "Si89": 2.368, "Ge75": 2.391}, "bond_angles_degrees": [93.0, 98.3, 105.8], "iao_charge": -0.12, "iao_charge_in_the_clean_stack": 0.0}, {"atom": "Ge65", "bonds_angstrom": {"Si58": 2.386, "Ge57": 2.454, "Ge73": 2.528, "Si68": 2.691}, "bond_angles_degrees": [98.7, 98.9, 99.6, 107.4, 111.0, 137.9], "iao_charge": -0.06, "iao_charge_in_the_clean_stack": -0.04}, {"atom": "Ge82", "bonds_angstrom": {"Si90": 2.442, "Ge93": 2.473, "Ge77": 2.501}, "bond_angles_degrees": [93.9, 99.4, 101.5], "iao_charge": -0.26, "iao_charge_in_the_clean_stack": -0.06}], "distances_across_the_defect_angstrom": {"Si68–Ge65": 2.69, "Si68–Si83": 2.75, "Si68–Ge82": 3.35, "Si83–Ge82": 3.36, "Si83–Ge65": 3.49, "Ge65–Ge82": 3.58}, "new_bonds_angstrom": {"Ge65–Si68": 2.69}, "largest_move_of_a_host_atom_angstrom": {"within 5 Å": 0.78, "beyond": 0.22}, "localised_orbitals": [{"eV": 0.07, "spin": "both", "filling": 1.0, "share_on_the_near_atoms": 0.57, "largest_shares": {"Ge82": 0.18, "Si83": 0.07, "Si90": 0.05, "Ge93": 0.04}}, {"eV": 0.25, "spin": "both", "filling": 1.0, "share_on_the_near_atoms": 0.53, "largest_shares": {"Si83": 0.09, "Ge82": 0.07, "Ge61": 0.06, "Ge65": 0.06}}, {"eV": 1.4, "spin": "both", "filling": 0.0, "share_on_the_near_atoms": 0.46, "largest_shares": {"Si68": 0.1, "Ge65": 0.07, "Ge79": 0.05, "Si83": 0.04}}], "included_correction_for_periodic_images_eV": 0.11, "near_atoms_angstrom": {"Si68": [0.66, -1.0, -1.13], "Si83": [-1.07, -1.37, 0.97], "Ge65": [-0.99, 1.09, -1.51], "Ge82": [1.09, 1.16, 1.39], "Ge79": [2.49, -2.44, -0.11], "Si89": [-2.63, -0.25, 2.35], "Ge73": [-2.49, 2.57, -0.11], "Ge61": [2.46, -0.08, -2.71], "Ge77": [2.59, 2.71, 0.13], "Si92": [-0.06, -2.72, 2.62], "Si60": [-0.09, -2.59, -2.78], "O107": [-1.79, 0.8, 3.27], "Ge75": [-2.75, -2.73, -0.05], "Ge57": [-2.72, -0.04, -2.84], "Ge93": [2.77, 0.07, 2.84], "Si58": [0.01, 2.74, -2.9], "Si90": [0.24, 2.91, 2.87]}}, "change of HSE06's formation energy in a cell of twice the area, eV": 0.15}, {"charge": "−3", "formation_energy_eV": {"HSE06": 4.89, "HISS": 6.27, "r²SCAN": 4.12}, "in_HSE06": {"net_spin_moment_mu_B": 1, "atoms": [{"atom": "Si68", "bonds_angstrom": {"Si60": 2.356, "Ge61": 2.376, "Ge79": 2.399, "Ge65": 2.493}, "bond_angles_degrees": [104.2, 106.9, 107.9, 111.2, 111.4, 114.7], "iao_charge": 0.05, "iao_charge_in_the_clean_stack": 0.05}, {"atom": "Si83", "bonds_angstrom": {"Si89": 2.298, "Si92": 2.328, "Ge75": 2.35, "Ge65": 2.427}, "bond_angles_degrees": [102.4, 104.3, 108.5, 109.8, 112.7, 117.7], "iao_charge": -0.02, "iao_charge_in_the_clean_stack": 0.0}, {"atom": "Ge65", "bonds_angstrom": {"Si83": 2.427, "Si68": 2.493, "Ge82": 2.504}, "bond_angles_degrees": [98.6, 103.5, 103.8], "iao_charge": -0.14, "iao_charge_in_the_clean_stack": -0.04}, {"atom": "Ge82", "bonds_angstrom": {"Si90": 2.407, "Ge93": 2.429, "Ge77": 2.458, "Ge65": 2.504}, "bond_angles_degrees": [101.7, 102.6, 107.9, 110.4, 112.8, 119.5], "iao_charge": -0.08, "iao_charge_in_the_clean_stack": -0.06}, {"atom": "Ge57", "bonds_angstrom": {"Si51": 2.443, "Si72": 2.477, "Ge54": 2.483}, "bond_angles_degrees": [94.6, 96.4, 97.3], "iao_charge": -0.2, "iao_charge_in_the_clean_stack": -0.05}, {"atom": "Si58", "bonds_angstrom": {"Si49": 2.361, "Si66": 2.396, "Ge50": 2.429}, "bond_angles_degrees": [97.3, 99.6, 101.1], "iao_charge": -0.14, "iao_charge_in_the_clean_stack": 0.04}, {"atom": "Ge73", "bonds_angstrom": {"Si81": 2.453, "Si70": 2.501, "Ge86": 2.504}, "bond_angles_degrees": [94.8, 101.4, 103.1], "iao_charge": -0.07, "iao_charge_in_the_clean_stack": -0.04}], "distances_across_the_defect_angstrom": {"Si83–Ge65": 2.43, "Si68–Ge65": 2.49, "Ge65–Ge82": 2.5, "Si68–Si83": 3.73, "Si83–Ge82": 3.87, "Si68–Ge82": 3.93}, "new_bonds_angstrom": {"Ge65–Si68": 2.49, "Ge65–Ge82": 2.5, "Ge65–Si83": 2.43}, "broken_bonds_angstrom": {"Ge57–Ge65": 3.26, "Si58–Ge65": 3.4, "Ge65–Ge73": 3.01}, "largest_move_of_a_host_atom_angstrom": {"within 5 Å": 2.0, "beyond": 0.15}, "hirshfeld_spins": {"Ge73": 0.2, "Ge65": 0.14, "Si70": 0.09, "Si68": 0.07}, "hyperfine_couplings_MHz": [{"atom": "Ge73", "isotope": "Ge-73", "isotropic": -274.3, "principal_values": [-289.9, -267.8, -265.2]}, {"atom": "Ge65", "isotope": "Ge-73", "isotropic": -147.8, "principal_values": [-159.2, -142.8, -141.3]}, {"atom": "Si70", "isotope": "Si-29", "isotropic": -82.3, "principal_values": [-107.2, -70.7, -69.0]}, {"atom": "Si68", "isotope": "Si-29", "isotropic": -54.6, "principal_values": [-73.0, -45.8, -44.9]}], "localised_orbitals": [{"eV": 0.63, "spin": "up", "filling": 1.0, "share_on_the_near_atoms": 0.44, "largest_shares": {"Si58": 0.19, "Ge65": 0.07, "Si49": 0.04, "Ge86": 0.04}}, {"eV": 0.71, "spin": "down", "filling": 1.0, "share_on_the_near_atoms": 0.46, "largest_shares": {"Si58": 0.18, "Ge65": 0.09, "Ge86": 0.04, "Si49": 0.04}}, {"eV": 1.08, "spin": "up", "filling": 1.0, "share_on_the_near_atoms": 0.51, "largest_shares": {"Ge73": 0.16, "Ge65": 0.11, "Si70": 0.07, "Si68": 0.06}}], "included_correction_for_periodic_images_eV": 0.27, "near_atoms_angstrom": {"Ge65": [-0.29, 0.26, -0.15], "Si68": [1.2, -1.23, -1.48], "Si83": [-1.39, -1.44, 1.2], "Ge82": [1.26, 1.37, 1.47], "Ge73": [-2.33, 2.47, -0.35], "Ge57": [-2.43, 0.27, -2.6], "Si58": [-0.32, 2.55, -2.67], "Ge79": [2.68, -2.59, -0.18], "Si89": [-2.82, -0.19, 2.49], "Si92": [-0.07, -2.73, 2.6], "Ge77": [2.63, 2.79, 0.01], "O107": [-1.8, 0.81, 3.31], "Ge61": [2.64, 0.03, -2.88], "Si60": [-0.05, -2.65, -2.89], "Ge75": [-2.81, -2.73, -0.16], "Ge93": [2.77, 0.0, 2.81], "Si90": [0.16, 3.0, 2.85], "Ge86": [-4.02, 1.27, 1.05], "Si81": [-1.27, 4.0, 1.24], "Si66": [1.24, 3.98, -1.55], "Si72": [-4.07, -1.31, -1.62], "Ge50": [1.19, 1.43, -4.2], "Si51": [-1.43, -1.28, -4.2], "Si70": [-3.99, 3.97, -1.46], "Ge54": [-4.06, 1.28, -4.18], "Si49": [-1.28, 4.05, -4.22]}}, "change of HSE06's formation energy in a cell of twice the area, eV": 0.05}], "HSE06's levels beyond that range, without the electronic search, eV": {"+2/+1": -0.68, "−3/−4": 1.43}, "charges_tried_and_not_held": {"r²SCAN": {"+2": "a hole lay in the stack's own filled states, wholly or in part", "−4": "an electron lay in the stack's own empty states, wholly or in part"}}, "agreement_of_the_functionals": {"formation_energies_of_one_sign": "5 of 5"}, "run_times": ["r²SCAN relaxation in our DFT code (208 atoms): 57 s on 16 vCPUs (AMD EPYC).", "search of the defect's forms with the learned potential PET-MAD, 2 runs (207 atoms): 208 to 230 s each on 16 vCPUs (Intel Xeon).", "r²SCAN single point with a search for lower states in our DFT code (208 atoms): 113 s on 16 vCPUs (AMD EPYC).", "r²SCAN rough single points on the proposed forms in our DFT code, 8 runs (207 atoms): 29 to 124 s each on 16 vCPUs (AMD EPYC 9755).", "r²SCAN relaxation in our DFT code, 50 runs (207 atoms): 12 to 41 s each on one H100.", "relaxations with a learned potential, and not DFT, 11 runs (207 atoms): 4 to 10 s each on one shared H100.", "r²SCAN single point with a search for lower states in our DFT code, 10 runs (207 atoms): 13 to 34 s each on one H100.", "HSE06 relaxation in our DFT code (208 atoms): 292 s on 16 vCPUs (AMD EPYC).", "HSE06 single point with a search for lower states in our DFT code (208 atoms): 31 s on one H200.", "HSE06 relaxation in our DFT code, 14 runs (207 to 415 atoms): 16 to 184 s each on one H100.", "HSE06 single point with a search for lower states in our DFT code, 11 runs (207 atoms): 33 to 86 s each on one H100.", "HISS single point with a search for lower states in our DFT code, 6 runs (207 to 208 atoms): 47 to 72 s each on one H100.", "TASK single point with a search for lower states in our DFT code, 5 runs (207 atoms): 13 to 24 s each on one H100.", "TASK single point with a search for lower states in our DFT code (208 atoms): 99 s on 16 vCPUs (AMD EPYC).", "HSE06 relaxation in our DFT code (416 atoms): 37 s on one H200."]}